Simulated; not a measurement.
{"formula": "MnSn2S3", "space_group": "Pnma", "property": "altermagnetism and spin splitting", "method": {"name": "r²SCAN+rVV10", "program": "dft", "known_error": "Its classing of a given order agreed with a second analysis for all 137 antiferromagnets in our tests, so it is as sure as the calculated order and structure."}, "notes": ["The values leave out spin–orbit coupling.", "The remaining notes are on the crystal's structure and ground state.", "Without a U, the gap in r²SCAN+rVV10 of a compound with moments on an open d shell can be several times too narrow.", "r²SCAN+rVV10 can choose the wrong magnetic order, or give one to a crystal that really has none."], "structure": {"cell": {"a": 8.435, "b": 4.016, "c": 17.006}, "sites": [["Mn", "4c", 0.1282, 0.25, 0.1301], ["Sn", "4c", 0.0689, 0.25, 0.7364], ["Sn", "4c", 0.1949, 0.25, 0.456], ["S", "4c", 0.02, 0.25, 0.8903], ["S", "4c", 0.1462, 0.25, 0.2716], ["S", "4c", 0.3704, 0.25, 0.0579]], "relaxed_in": "r²SCAN+rVV10", "starting_structure": "a calculated one from the Alexandria database"}, "values": {"is_altermagnet": false, "largest_spin_moment_within_a_sphere_μB": 4.07, "best_other_order_less_best_altermagnet_meV_per_magnetic_atom": -61}, "ground_state": {"method": "r²SCAN+rVV10", "program": "dft", "energy_above_hull_meV_per_atom": 105, "magnetic_order": "antiferromagnetic"}, "notes_on_the_results": {"notes": ["In the calculated order, spins are opposed in all of the Mn–Mn pairs at 4.02 Å and in half at 5.32 Å. The real crystal's pattern can be another.", "It isn't an altermagnet, since a translation takes one spin's atoms to the other's, which makes the two spins' bands the same at every k-point. Of the orders that were searched, the best altermagnet lies 61 meV per Mn higher. That compares the best order of each sort on the structure and k-points of the search's rougher runs, and so leaves out what each gains by relaxing."]}}